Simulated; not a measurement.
{"formula": "MnCrBr6", "space_group": "C2/m", "property": "relaxed structure and formation energy", "method": {"name": "r²SCAN+U+rVV10 (U = 1.7 eV on Mn and 1 eV on Cr)", "program": "dft", "known_error": "On oxides and halides with a U in our tests, it missed measured formation enthalpies by 0.03 eV per atom and volumes by 2% on average. Its competing phases and elements may have used any of our builds. Put on one zero, their energies agreed within 0.13 meV per atom in nine of ten, but about one magnetic run in fifty ended in another state."}, "notes": ["A learned potential took the relaxation's first steps, and DFT finished it. No distortion of lower symmetry was looked for, except any that an order of spins or orbitals brings, so the crystal may be unstable against one.", "The hull is built from a list of measured and predicted phases of these elements, in the same method. Most of those were relaxed by a learned potential and then loosely by DFT, which in a few left the potential's cell as it was.", "The energies of the metals with a U, and of O₂, F₂ and Cl₂, each have a shift that is fitted to measured formation enthalpies.", "The states at the Fermi level are averaged over about 0.1 eV.", "A label such as Br1 counts that element's sites, in the structure's order.", "The formation energy is relative to Mn's fitted energy, Cr's fitted energy and solid Br₂.", "Our list of phases has no other structure of this formula, so none was compared.", "r²SCAN+U+rVV10 can choose the wrong magnetic order, or give one to a crystal that really has none."], "caution": "Some of these results are doubtful; see the notes after them.", "structure": {"cell": {"a": 6.427, "b": 11.153, "c": 6.279, "beta": 95.01}, "sites": [["Mn", "2a", 0, 0, 0], ["Cr", "2c", 0, 0, 0.5], ["Br", "4i", 0.3133, 0, 0.2867], ["Br", "8j", 0.1553, 0.1554, 0.756]], "relaxed_in": "r²SCAN+U+rVV10 (U = 1.7 eV on Mn and 1 eV on Cr)", "before_relaxation": {"source": "a calculated one from the Alexandria database", "space_group": "C2/m", "cell": {"a": 6.973, "b": 12.418, "c": 6.285, "beta": 97.16}, "sites": [["Mn", "2a", 0, 0, 0], ["Cr", "2c", 0, 0, 0.5], ["Br", "4i", 0.289, 0, 0.296], ["Br", "8j", 0.1431, 0.1391, 0.7644]]}}, "values": {"formation_energy_eV_per_atom": -0.885, "energy_above_hull_meV_per_atom": 85, "band_gap_eV": 0.0, "states_at_fermi_level_per_eV_per_atom": 0.51, "unenhanced_sommerfeld_coefficient_mJ_per_K2_per_mol_of_atoms": 1.21, "density_g_per_cm3": 4.34, "volume_Å3_per_atom": 28.02, "magnetic_order": "ferromagnetic", "kind_of_order_is_decided_in_this_method": false, "net_moment_μB_per_formula_unit": 7.0, "dimensions_of_bonding": 1, "is_polar": false, "nearest_neighbours_Å": {"Cr–Br": 2.51, "Mn–Br": 2.57}, "neighbours": {"Mn": "6 Br (4 at 2.57 and 2 at 2.58 Å) [MnBr₆ octahedron, angles 84 to 96°]", "Cr": "6 Br at 2.51 Å [CrBr₆ octahedron]", "Br1": "1 Cr at 2.51 Å and 1 Mn at 2.58 Å (Cr–Br–Mn 76°)", "Br2": "1 Cr at 2.51 Å and 1 Mn at 2.57 Å (Cr–Br–Mn 76°)"}, "shortest_distances_of_other_pairs_Å": {"Mn–Cr": 3.14}, "lowest_mixture_of_other_formulas": [{"formula": "CrBr3", "space_group": "R-3", "share_of_atoms": 0.5, "formation_energy_eV_per_atom": -0.996, "structure_is_from": "the Materials Project"}, {"formula": "MnBr2", "space_group": "P-3m1", "share_of_atoms": 0.375, "formation_energy_eV_per_atom": -1.259, "structure_is_from": "the Materials Project"}, {"formula": "Br2", "share_of_atoms": 0.125}], "energy_above_that_mixture_meV_per_atom": 85}, "notes_on_the_results": {"notes": ["Another state ties with parallel spins, which are shown by convention.", "Through its 6 Br, Mn shares faces with 2 Cr. Through its 6 Br, Cr shares faces with 2 Mn.", "The strongest bonds, judged by their lengths, form chains, and the shortest contact between those is Br–Br at 3.44 Å.", "The magnetic order is undecided, since the lowest states are too close to rank with confidence.", "Occupations of the d shells' natural orbitals, out of 1 for each spin, with U = 1 eV on Cr and 1.7 eV on Mn: Mn, majority 1.00 × 3, 0.90, 0.89 and minority 0.17 × 2, 0.04 × 3; Cr, majority 0.99, 0.98 × 2, 0.44 × 2 and minority 0.26 × 2, 0.08, 0.07 × 2.", "The electrons with a U may settle in several states, and this is the lowest that a search found in this cell.", "The crystal comes out as a metal with its U, which suits insulators: a U favours moments, and an order of charges or orbitals that would open a gap can be missed."]}, "run_times": {"relaxation_and_ground_state": ["The learned potential PET-OMat, first guess at the structure, which DFT may not use (8 atoms): 10 s on 4 vCPUs (AMD EPYC).", "r²SCAN+U+rVV10 single point, 20 runs (8 atoms, spin-polarised): from 12 s (3×3×3 k-mesh, light settings) to 32 s (32 k-points) on 4 vCPUs (Intel Xeon), summing to 6.8 min.", "r²SCAN+U+rVV10 single point, 14 runs (spin-polarised, light settings): from 11 s (16 atoms, 40 k-points) to 35 s (32 atoms, 24 k-points) on 16 vCPUs (Intel Xeon), summing to 5.0 min.", "r²SCAN+U+rVV10 search for the lowest filling of the orbitals, 2 runs (8 atoms, 12 k-points, spin-polarised, light settings): 20 to 66 s each on 4 vCPUs (Intel Xeon).", "r²SCAN+U+rVV10 relaxation, 10 runs (spin-polarised): from 34 s (8 atoms, 135 k-points, 10 steps) to 4.3 min (32 atoms, 108 k-points, 2 steps) on 16 vCPUs, summing to 16 min.", "r²SCAN+U+rVV10 single point with band energies, 3 runs (8 atoms, 432 k-points, spin-polarised): from 22 s (bands at 26 k-points) to 49 s (bands at 45 k-points) on 16 vCPUs, summing to 1.8 min.", "Together these used 6.6 vCPU-hours."]}}